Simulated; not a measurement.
{"formula": "HfS2", "space_group": "P-3m1", "property": "a dopant's or impurity's charge states, levels and formation energy", "of": {"defect": "interstitial H"}, "series": ["Guests between the atoms in HfS2 (P-3m1)", "H between the atoms in different crystals"], "results": {"r²SCAN+rVV10": {"method": {"name": "r²SCAN+rVV10 supercell at one k-point, searched from several starting structures in PBEsol, corrected for its size, and set against HSE06's band edges, with the energies of the states that are stable or nearly so from a larger supercell of 108 atoms at four k-points", "program": "VASP 6.6.1 for the supercells and the alignment of the band edges, and our DFT code for the host's permittivities, gap in HSE06 and competing phases, with our own scripts for the search, the relaxations and the size correction", "known_error": "As it's run here, 10 levels of interstitial hydrogen were 0.07 eV from measured ones on average, or 25% of their mean depth, and mostly too deep. The tests of the method as it's run here weren't blind: the calculation, and our rules for which values count, were refined after results on those cases had been seen, though nothing was fitted to them. With earlier builds and no larger supercell, a blind test passed our mark on hydrogen in eight semiconductors, whose depths were 0.07 eV from measured ones on average (17% of the mean depth). Formation energies were checked only for 8 interstitial 3d metals in Si, and were 0.43 eV (16%) from measured ones on average, and mostly too low.", "formation_energies": "They are VASP's, all raised by 0.01 eV, which is our DFT code's difference from it on single points at a charge of +1, each with its own elements. That is because VASP's PAW files here are lighter."}, "values": {"host_band_gap_in_HSE06_eV": 1.85, "stable_charges": [1, -1], "transition_levels": [{"charges": "+1/-1", "above_valence_band_eV": 1.6, "below_conduction_band_eV": 0.26}], "formation_energy_with_fermi_level_at_valence_band_top_eV": {"+1": 0.05, "-1": 3.25}, "formation_energy_with_fermi_level_in_mid_gap_eV": 0.98, "growth_for_these_energies": {"favours_the_defect": "most", "chemical_potentials_from_elements_at_0_K_eV": {"H": -0.71}, "in_equilibrium_with": ["H₂ gas at 1000 K and 1 bar"]}}, "bader_charges": {"method": "Bader's partition of r²SCAN+rVV10's density in our DFT code, on VASP's structures and spins, in units of e. They are usually much smaller than formal charges.", "by_the_cell's_charge": {"+1": {"guest": 0.13, "nearest_neighbours": [{"element": "S", "count": 1, "mean_charge": -0.76, "in_the_perfect_crystal": -1.12}]}, "−1": {"guest": -0.48, "nearest_neighbours": [{"element": "Hf", "count": 3, "mean_charge": 2.2, "in_the_perfect_crystal": 2.25}, {"element": "S", "count": 4, "mean_charge": -1.09, "in_the_perfect_crystal": -1.12}]}}}, "second_code": {"method": "Our DFT code repeated the stable states in r²SCAN+rVV10 as single points on VASP's structures and spins, with its own PAW files and its own energies of the elements. It then searched each for a lower electronic state, with the spin free and the atoms held. The structures, the band edges, any change in a larger supercell and any hydrogen-like estimate are taken from the first calculation, so those aren't checked.", "levels_above_valence_band": {"(+1/−1)": {"VASP_eV": 1.6, "dft_eV": 1.57, "difference_as_percent_of_the_gap": -1.3}}, "formation_energy_from_the_elements_in_mid_gap": {"VASP_eV": 0.26, "dft_eV": 0.27, "difference_as_percent": 3.4}, "search_by_charge": {"+1": "It found no state more than 0.05 eV lower.", "−1": "It found no state more than 0.05 eV lower."}}}, "HSE06": {"method": {"name": "HSE06 supercell at one k-point, with the atoms relaxed from where r²SCAN+rVV10 left them after a search in PBEsol, and corrected for its size, with r²SCAN+rVV10's changes of energy in a larger supercell of 108 atoms at four k-points", "program": "Our DFT code, after the semilocal runs in VASP 6.6.1, with our own scripts for the search, the relaxations and the size correction", "known_error": "As it's run here, 10 levels of interstitial hydrogen were 0.06 eV from measured ones on average, or 23% of their mean depth. The tests of the method as it's run here weren't blind: the calculation, and our rules for which values count, were refined after results on those cases had been seen, though nothing was fitted to them. With an earlier build of VASP, no larger supercell and the atoms held, a blind test passed our mark on hydrogen in eight semiconductors, whose depths were 0.09 eV from measured ones on average (20% of the mean depth)."}, "values": {"host_band_gap_eV": 1.86, "stable_charges": [1, -1], "transition_levels": [{"charges": "+1/-1", "above_valence_band_eV": 1.63, "below_conduction_band_eV": 0.23}]}}, "DD-RSH-CAM": {"method": {"name": "DD-RSH-CAM supercell at one k-point, with the atoms relaxed from where r²SCAN+rVV10 left them after a search in PBEsol, and corrected for its size, with r²SCAN+rVV10's changes of energy in a larger supercell of 108 atoms at four k-points", "program": "Our DFT code, after the semilocal runs in VASP 6.6.1, with our own scripts for the search, the relaxations and the size correction", "known_error": "As it's run here, 10 levels of interstitial hydrogen were 0.18 eV from measured ones on average, or 67% of their mean depth, and mostly too deep. We count that as a miss. The tests of the method as it's run here weren't blind: the calculation, and our rules for which values count, were refined after results on those cases had been seen, though nothing was fitted to them. With an earlier build of VASP, no larger supercell and the atoms held, a blind test passed our mark on hydrogen in eight semiconductors, whose depths were 0.13 eV from measured ones on average (29% of the mean depth)."}, "values": {"host_band_gap_eV": 2.07, "stable_charges": [1, -1], "transition_levels": [{"charges": "+1/-1", "above_valence_band_eV": 1.76, "below_conduction_band_eV": 0.31}]}}}, "agreement": "The functionals r²SCAN+rVV10, HSE06 and DD-RSH-CAM agree that this defect can turn positive (a donor level) or negative (an acceptor level), and that it is stable at a charge of +1 and −1. A level counts here however deep it is, and needn't dope the crystal. The one level that can be compared is (+1/−1): r²SCAN+rVV10, HSE06 and DD-RSH-CAM put it 86%, 88% and 85% of the way up their gaps, and differ by 3% of the gap. These results aren't independent: the hybrids start from r²SCAN+rVV10's structures and spins, or from each other's, and try no other charge, and r²SCAN+rVV10 takes HSE06's band edges.", "formation_energy_from_the_elements_in_mid_gap": {"about": "The guest comes from its element at 0 K, and any atom that it replaces returns to its own, so no compound limits their chemical potentials. The Fermi level is in the middle of HSE06's gap, and each method has its own lowest charge there. The elements have r²SCAN's structures and magnetic orders in each method, but for weak moments and moves worth under 0.05 eV, and any change that r²SCAN found in a larger supercell is added in each. Unless it's noted otherwise, the r²SCAN and rev-vdW-DF2 values are VASP's, shifted by our DFT code's difference from it on single points in r²SCAN. The HSE06 value comes from the same code and supercells as its levels, with no dispersion forces. The rev-vdW-DF2 value comes from single points in VASP on r²SCAN's structures and spins, at each charge within 0.5 eV of the lowest in r²SCAN. HSE06's and rev-vdW-DF2's formation energies haven't been checked against measurements.", "r²SCAN+rVV10": {"program": "VASP, shifted towards our DFT code", "charge": 1, "energy_eV": 0.27}, "HSE06": {"program": "our DFT code", "charge": 1, "energy_eV": 0.27, "by_charge_with_fermi_level_at_valence_band_top_eV": {"+1": -0.66, "−1": 2.6}}, "rev-vdW-DF2": {"program": "VASP, shifted towards our DFT code", "charge": 1, "energy_eV": 0.27}, "agreement": {"on_the_sign": "they agree", "spread_eV": 0.0, "spread_as_percent_of_the_mean_size": 0}}, "explaining_quantities": {"about": "These are for the first supercell, and the charges that came out stable, except those whose energy is only an estimate. Each functional relaxes from the last one's structure, and stops once it's predicted to gain under 8 meV more (16 in r²SCAN, after its first step), so distances may be a few hundredths of an Å off its own minimum, or still the last one's. One k-point can split bonds that should be equal, by as much as 6% for a soft centre in a narrow gap, and so a splitting of that size doesn't show a real distortion. A guest's move off its site may be false too. Orbitals are Kohn–Sham ones at the supercell's one k-point, which misses the band edges, and count from that functional's own valence-band top with no correction for the cell's charge, so they aren't transition levels. The nearest atoms needn't all be bonded.", "host_band_edges_on_r²SCAN+rVV10's_structure_with_the_mean_potentials_aligned": {"r²SCAN+rVV10": {"valence_band_top_eV": 0.0, "conduction_band_bottom_eV": 1.35}, "HSE06": {"valence_band_top_eV": -0.3, "conduction_band_bottom_eV": 1.55}}, "host_static_permittivity_in_r²SCAN_principal_values": [5.4, 35.5, 35.5], "r²SCAN+rVV10": {"moments_and_shares": "within VASP's atomic spheres", "by_charge": {"+1": {"nearest_atoms_Å": {"S": [1.34, 2.36, 2.95, 2.97]}, "largest_move_of_a_host_atom_Å": 0.16, "the_cell's_moment_μB": 0, "highest_filled_orbital": {"eV": -0.24, "percent_on_the_guest": 0}, "lowest_empty_orbital": {"eV": 1.37, "percent_on_the_guest": 1}}, "-1": {"nearest_atoms_Å": {"Hf": [2.01, 2.02, 2.04], "S": [2.34, 2.39, 2.41, 2.42]}, "largest_move_of_a_host_atom_Å": 0.2, "the_cell's_moment_μB": 0, "highest_filled_orbital": {"eV": 0.1, "percent_on_the_guest": 8}, "lowest_empty_orbital": {"eV": 1.48, "percent_on_the_guest": 0}}}}, "HSE06": {"moments_and_shares": "Hirshfeld's and Voronoi's, in our DFT code", "by_charge": {"+1": {"nearest_atoms_Å": {"S": [1.36, 2.4, 2.92, 2.94]}, "largest_move_of_a_host_atom_Å": 0.17, "the_cell's_moment_μB": 0, "highest_filled_orbital": {"eV": -0.26, "percent_on_the_guest": 0}, "lowest_empty_orbital": {"eV": 1.89, "percent_on_the_guest": 1}}, "-1": {"nearest_atoms_Å": {"Hf": [2.03, 2.03, 2.05], "S": [2.36, 2.38, 2.4, 2.4]}, "largest_move_of_a_host_atom_Å": 0.2, "the_cell's_moment_μB": 0, "highest_filled_orbital": {"eV": 0.12, "percent_on_the_guest": 12}, "lowest_empty_orbital": {"eV": 2.0, "percent_on_the_guest": 0}}}}, "DD-RSH-CAM": {"moments_and_shares": "Hirshfeld's and Voronoi's, in our DFT code", "by_charge": {"+1": {"nearest_atoms_Å": {"S": [1.36, 2.4, 2.92, 2.93]}, "largest_move_of_a_host_atom_Å": 0.18, "the_cell's_moment_μB": 0, "highest_filled_orbital": {"eV": -0.26, "percent_on_the_guest": 0}, "lowest_empty_orbital": {"eV": 2.1, "percent_on_the_guest": 1}}, "-1": {"nearest_atoms_Å": {"Hf": [2.03, 2.04, 2.05], "S": [2.37, 2.38, 2.4, 2.4]}, "largest_move_of_a_host_atom_Å": 0.2, "the_cell's_moment_μB": 0, "highest_filled_orbital": {"eV": 0.13, "percent_on_the_guest": 12}, "lowest_empty_orbital": {"eV": 2.21, "percent_on_the_guest": 0}}}}}, "structure": {"host": {"relaxed_in": "r²SCAN+rVV10", "relaxed_by": "our DFT code", "cell": {"a": 3.63, "c": 5.88}, "sites": [["Hf", "1a", 0, 0, 0], ["S", "2d", "1/3", "2/3", 0.2446]], "starting_structure": "a calculated one from the Materials Project"}, "defect_in_r²SCAN+rVV10": {"supercell_vectors_Å": [[10.891, 0.0, 0.0], [5.446, 9.432, 0.0], [0.0, 0.0, 11.76]], "the_16_nearest_atoms_from_the_guest_by_charge_Å": {"+1": [["S", 0.35, 0.21, -1.28], ["S", -1.36, -0.8, 1.75], ["S", 0.44, 2.33, 1.76], ["S", 2.25, -0.81, 1.76], ["Hf", 0.38, -1.95, -2.79], ["Hf", -1.51, 1.32, -2.78], ["S", -1.42, -2.87, -1.27], ["S", -3.21, 0.23, -1.26], ["Hf", -1.38, 1.3, 3.22], ["Hf", 0.44, -1.86, 3.22], ["Hf", 2.32, 1.35, -2.71], ["S", 2.18, -2.89, -1.26], ["S", -1.42, 3.35, -1.26], ["Hf", 2.26, 1.29, 3.21], ["S", 4.02, 0.23, -1.23], ["S", 2.2, 3.38, -1.23]], "-1": [["Hf", -0.01, 1.91, -0.62], ["Hf", 1.65, -0.98, -0.62], ["Hf", -1.68, -0.97, -0.61], ["S", -0.02, -0.02, -2.34], ["S", 1.96, 1.12, 0.79], ["S", -1.99, 1.11, 0.8], ["S", -0.03, -2.28, 0.79], ["S", -0.01, -0.01, 3.72], ["S", 1.75, 3.11, -2.12], ["S", 3.57, -0.05, -2.13], ["S", -1.77, 3.11, -2.12], ["S", 1.81, -3.1, -2.13], ["S", -3.6, -0.04, -2.12], ["S", -1.83, -3.1, -2.13], ["S", -0.01, 4.15, 0.72], ["S", 3.59, -2.09, 0.72]]}}}, "notes": {"on all the methods": ["Charges from +1 to −1 were calculated, in a supercell of 54 atoms whose images lie 10.9 Å apart. There, at one mean-value k-point, away from Γ, VASP relaxed 40 defect structures with PBEsol, and then, with r²SCAN+rVV10, the best at each charge that the defect held. A relaxation stops, often at its first step in the second functional, once it is predicted to gain under 4 meV more in the first or 8 meV in the second (16 after its first step), and that gain is counted. One that runs out of steps may have up to 50 meV left. The size correction (after Kumagai and Oba) uses a static permittivity of 5 to 36 by axis. Of the structures in PBEsol, 24 began from random places, at charges of +1 and −1, and five of these came to no usable end. Where PBEsol left other forms near the best there, the lowest few were relaxed in r²SCAN+rVV10 too. Last, three in PBEsol began from the best structure of a nearby charge. That stage found no clearly lower state that is counted. Since the first supercell's size can decide between close structures, three more of them, at a charge of +1, were relaxed in r²SCAN+rVV10 in a larger one too. No clearly lower state came of that.", "Only the nearest neighbours are listed, so longer bonds may be left out.", "Every value leaves out spin–orbit coupling, which in r²SCAN+rVV10 hardly changes the host's gap.", "The host was relaxed with its symmetry kept. On a coarser k-mesh that both codes took, VASP's gap with the supercell's PAW files differs from our DFT code's in HSE06 by −0.019 eV (−1.0%), and in DD-RSH-CAM by −0.070 eV (−3.4%). The conduction-band bottom is set by our DFT code's gap, so depths below it from VASP's cells would change by as much against VASP's own.", "DD-RSH-CAM's share of exact exchange comes from the electronic permittivity in r²SCAN, and wasn't made self-consistent. Fitted to the screening in the random-phase approximation on r²SCAN's bands, its inverse range is 1.31 Å⁻¹.", "The search can still miss a lower structure. In 91 settled defects of a random sample, twelve further random starting structures at each charge that they held lowered the least energy at some Fermi level by over 0.1 eV in 11, in r²SCAN's first supercell. The median of those falls was 0.4 eV (17% of the gap), and the largest 1.9 eV. Counting unstable charges too, 27 of 424 states fell by over 0.1 eV. This record's values include no such further random structures.", "To scale any error here, 0.1 eV is 5.4% of this crystal's gap in HSE06. The tests and other runs of ours that the methods' notes cite mostly used earlier builds of the programs."], "on r²SCAN+rVV10": ["Aligned by the mean electrostatic potential, HSE06's valence-band top lies 0.30 eV below r²SCAN+rVV10's, and its conduction-band bottom 0.20 eV above r²SCAN+rVV10's, whose gap is 1.35 eV with the supercell's settings. Unless it is said below, a deep level stays put while those edges move, so its depth changes by that edge's shift.", "With r²SCAN+rVV10, VASP also relaxed the states that are stable or nearly so in a larger supercell, of 108 atoms whose images lie 13.9 Å apart, and corrected them likewise. That changed their energies by +0.03 eV at +1, +0.01 eV at 0 and −0.11 eV at −1. In that cell they and the perfect crystal were last relaxed with four k-points in place of one, which by itself changed their energies by up to 0.01 eV. The results include those changes, while the structures are the first cell's. Any other charge takes the change of the nearest one that was repeated. Counting from the valence-band top, the first cell alone gave (+1/−1) at 1.67 eV.", "The level (+1/−1) takes more than one electron at once (negative U), and there the charge 0 lies 0.23 eV higher by a hydrogen-like estimate.", "At a charge of +1, it has 1 S at 1.34 Å. At a charge of −1, it has 3 Hf at 2.01 to 2.04 Å and 4 S at 2.34 to 2.42 Å.", "H₂ is taken as no richer than at 1000 K and 1 bar, and all else is at 0 K. ", "The chemical potentials rest on energies at 0 K in r²SCAN+rVV10, by our DFT code, of the elements, the host and any competing phases, each relaxed within its symmetry and searched for lower magnetic states in small cells. Those phases were picked from lists of known and predicted crystals by earlier calculations and learned potentials' estimates, so one may have been missed. Unmeasured cells that seem to be only the host with a little of the guest weren't counted."], "on HSE06": ["Our DFT code then relaxed the perfect cell and three of the defect's structures in HSE06, on the same lattice but without dispersion forces. The perfect cell's atoms moved by up to 0.01 Å, which gained 0.01 eV, and the defect's structures were given the same moves beforehand. The valence-band top and the gap of 1.86 eV are HSE06's by our DFT code for the crystal's own cell, whose atoms were relaxed likewise, but on a k-mesh and with its symmetry kept. That widened the gap by 0.01 eV.", "At each structure's end our DFT code searched for a lower electronic state, with the net spin free. The atoms were held in that search, so it can miss a state that is lower only once they have moved. For the states that count it found none more than 0.03 eV lower.", "With r²SCAN+rVV10, VASP also relaxed the states that are stable or nearly so in a larger supercell, of 108 atoms whose images lie 13.9 Å apart, and corrected them likewise. That changed their energies by +0.03 eV at +1, +0.01 eV at 0 and −0.11 eV at −1. In that cell they and the perfect crystal were last relaxed with four k-points in place of one, which by itself changed their energies by up to 0.01 eV. HSE06 wasn't run in that cell, and its energies at those charges are given the same changes. Any other charge takes the change of the nearest one that was repeated.", "As the Fermi level rises through the gap, the defect's charge goes from +1 to −1. (+1/−1) lies 1.63 eV above the valence-band top and 0.23 eV below the conduction-band bottom. It takes more than one electron at once (negative U), and there the charge 0 lies 0.21 eV higher by a hydrogen-like estimate.", "Counting from the valence-band top, the study from r²SCAN+rVV10's energies, in HSE06's gap of 1.85 eV on r²SCAN's structure, has (+1/−1) at 1.60 eV.", "At a charge of +1, it has 1 S at 1.36 Å. At a charge of −1, it has 3 Hf at 2.04 Å and 4 S at 2.36 to 2.40 Å.", "The defect's own relaxation in HSE06 gained 0.04 eV at +1, 0.01 eV at 0 and 0.03 eV at −1.", "From H₂ gas at 1000 K and 1 bar, whatever else that would form, H⁺ costs 0.05 eV with the Fermi level at the valence-band top."], "on DD-RSH-CAM": ["Our DFT code then relaxed the perfect cell and three of the defect's structures in DD-RSH-CAM, on the same lattice but without dispersion forces. The perfect cell's atoms moved by up to 0.01 Å, which gained 0.02 eV, and the defect's structures were given the same moves beforehand. The valence-band top and the gap of 2.07 eV are DD-RSH-CAM's by our DFT code for the crystal's own cell, whose atoms were relaxed likewise, but on a k-mesh and with its symmetry kept. That hardly changed the gap. DD-RSH-CAM's share of exact exchange falls from 100% at short range to 13% at long range, which is the inverse of the crystal's electronic permittivity, and is half way between at 0.4 Å. Where a band edge is made of d levels whose shell isn't full, DD-RSH-CAM's gap can be far too wide: by 1 to 3 eV in the monoxides from MnO to NiO (Liu et al., 2020, J. Phys.: Condens. Matter 32, 015502). In our tests it is 0.7 eV too wide in TiO₂, whose shell is empty, and in LiCoO₂, whose cobalt has no moment, it is 6.5 eV where HSE06 gives 4.2.", "At each structure's end our DFT code searched for a lower electronic state, with the net spin free. The atoms were held in that search, so it can miss a state that is lower only once they have moved. For the states that count it found none more than 0.03 eV lower.", "With r²SCAN+rVV10, VASP also relaxed the states that are stable or nearly so in a larger supercell, of 108 atoms whose images lie 13.9 Å apart, and corrected them likewise. That changed their energies by +0.03 eV at +1, +0.01 eV at 0 and −0.11 eV at −1. In that cell they and the perfect crystal were last relaxed with four k-points in place of one, which by itself changed their energies by up to 0.01 eV. DD-RSH-CAM wasn't run in that cell, and its energies at those charges are given the same changes. Any other charge takes the change of the nearest one that was repeated.", "As the Fermi level rises through the gap, the defect's charge goes from +1 to −1. (+1/−1) lies 1.76 eV above the valence-band top and 0.31 eV below the conduction-band bottom. It takes more than one electron at once (negative U), and there the charge 0 lies 0.28 eV higher by a hydrogen-like estimate.", "Counting from the valence-band top, the study from r²SCAN+rVV10's energies, in HSE06's gap of 1.9 eV, has (+1/−1) at 1.60 eV. That puts (+1/−1) 0.26 eV below HSE06's conduction-band bottom.", "At a charge of +1, it has 1 S at 1.36 Å. At a charge of −1, it has 3 Hf at 2.04 Å and 4 S at 2.37 to 2.40 Å.", "The defect's own relaxation in DD-RSH-CAM gained 0.03 eV at +1, 0.00 eV at 0 and 0.02 eV at −1.", "From H₂ gas at 1000 K and 1 bar, whatever else that would form, H⁺ costs −0.10 eV with the Fermi level at the valence-band top."]}, "run_times": ["HSE06 single point, with a search for lower states, in our DFT code (54 atoms): 649 s on 8 vCPUs (Intel Xeon).", "HSE06 relaxation, with a search for lower states, in our DFT code, 4 runs (54 to 55 atoms): 353 to 1,964 s each on 8 vCPUs (AMD EPYC, Intel Xeon).", "HSE06 band edges of the host in our DFT code, 2 runs (3 atoms): 17 to 20 s each on 16 vCPUs (Intel Xeon).", "HSE06 relaxation of the host's own cell in our DFT code (3 atoms): 13 s on 8 vCPUs (Intel Xeon).", "DD-RSH-CAM single point, with a search for lower states, in our DFT code (54 atoms): 1,462 s on 8 vCPUs (Intel Xeon).", "DD-RSH-CAM relaxation, with a search for lower states, in our DFT code, 4 runs (54 to 55 atoms): 447 to 1,287 s each on 8 vCPUs (AMD EPYC).", "DD-RSH-CAM band edges of the host in our DFT code, 2 runs (3 atoms): 28 to 35 s each on 16 vCPUs (Intel Xeon).", "DD-RSH-CAM relaxation of the host's own cell in our DFT code (3 atoms): 11 s on 8 vCPUs (AMD EPYC).", "HSE06 single point of a reference in our DFT code (2 atoms): 5 s on 8 vCPUs (AMD EPYC).", "DD-RSH-CAM single point of a reference in our DFT code (2 atoms): 18 s on 8 vCPUs (Intel Xeon).", "r²SCAN+rVV10 single point, with a search for lower states, in our DFT code, 3 runs (54 to 55 atoms): 56 to 83 s each on 8 vCPUs (AMD EPYC).", "r²SCAN+rVV10 single point of a reference in our DFT code (2 atoms): 4 s on 8 vCPUs (AMD EPYC)."]}